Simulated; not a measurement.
{"material": "amorphous C₆₄Si₁₉B₁₇ at 2.982 g/cm³", "family": "covalent amorphous films", "design": {"base": "C", "second": "B", "second_percent": 17, "third": "Si", "third_percent": 19, "fourth": null, "fourth_percent": 0, "packing": 105}, "nominal_atomic_percent": {"B": 17.0, "C": 64.0, "Si": 19.0}, "method": "One cell of this glass, which learned potentials quenched from the melt and DFT then relaxed. One cell's values scatter about the glass's. Springs hindered gas molecules from forming while it was hot, and where there is Si they also hinder any O from bonding to C or H. The density is an input. So fast a quench leaves far more dangling bonds than a real film has, and the composition may really crystallise or unmix. VASP then calculated the cells in r²SCAN+rVV10 at one k-point, without spin. A cell counts as relaxed if no force is over 0.15 eV/Å. A learned potential proposes how the ions follow a strain or a field, and directions in which it slides are pinned. That can leave one cell's modulus a fifth too high. The moduli are Voigt's averages, an upper bound. Neighbours are counted within 0.4 Å of the sum of their covalent radii but not across four-membered rings, and their means are over the atoms other than hydrogen. The mean bond length averages each kind of bond's median, and leaves out bonds to hydrogen. The formation energy is from the elements' crystals and molecules, whose runs had their own cutoff and k-meshes, with no correction. The electrons' responses are plain r²SCAN's. The spectrum is of independent electrons on a finer mesh, with the empty bands raised by HSE06's shift. The index is at 633 nm, from ε∞ in a finite field, with that spectrum's dispersion. A defect's absorption can pull a cell's index below √ε∞.", "check_against_measurements": {"summary": "Against measurements on deposited films, at their measured densities, this method's mean error, and its root-mean-square error in a change, were: Young's modulus 15% high and 31% (9 cases, and 4 with no value); index 31% high and 76% (10 cases, and 7 with no value); dielectric constant κ 4% low and 23% (13 cases, and 1 with no value). Over amorphous materials of all sorts, they were 1% high and 2% for 50 bond lengths, and 1% high and 13% for 53 coordination numbers. The index did no better than predicting no change. No formation energy or thermal conductivity was compared.", "properties": {"Young's modulus": {"bar": "missed, with an error in a change of 31%, against a bar of 22% and 143% for predicting no change", "least_change_taken_as_resolved": "37%"}, "dielectric constant κ": {"bar": "missed, with an error in a change of 23%, against a bar of 15% and 40% for predicting no change", "least_change_taken_as_resolved": "27%"}, "mean bond length": {"bar": "missed, with an error in a change of 2.7% among films, against a bar of 2% and 22% for predicting no change", "least_change_taken_as_resolved": "4%"}, "mean coordination number": {"bar": "missed, with an error in a change of 13% (15% among films), against a bar of 10% and 69% for predicting no change", "least_change_taken_as_resolved": "17%"}}, "failed": {"refractive index": "an error in a change of 76%, against a bar of 3.5% and 18% for predicting no change"}}, "atoms_in_the_cell": {"B": 16, "C": 63, "Si": 19}, "density_g_per_cm3": 2.982, "youngs_modulus_gpa": 375.495, "mean_coordination": 3.939, "mean_bond_length_angstrom": 1.715, "formation_energy_ev_per_atom": 0.439, "pressure_gpa": 6.1, "bulk_modulus_gpa": 238.435, "shear_modulus_gpa": 151.712, "failures": [], "structure_from_the_learned_potential": {"cubic_cell_side_angstrom": 9.34, "positions_angstrom": {"B": [[7.701, 0.859, 6.884], [1.638, 5.676, 8.406], [4.539, 6.081, 6.678], [8.832, 2.432, 5.961], [7.79, 3.145, 0.786], [5.467, 2.85, 1.498], [8.68, 4.973, 6.779], [6.402, 6.17, 6.746], [5.275, 5.496, 1.83], [5.272, 7.183, 5.486], [8.127, 3.149, 8.338], [0.726, 2.501, 1.449], [5.676, 2.715, 7.646], [7.989, 5.496, 0.836], [2.386, 6.02, 5.535], [6.662, 3.551, 6.046]], "C": [[5.399, 7.124, 3.819], [2.664, 7.581, 5.578], [4.667, 1.698, 6.875], [3.143, 0.2, 9.148], [8.948, 6.418, 7.182], [1.637, 8.372, 6.358], [5.859, 0.225, 8.622], [9.327, 0.985, 6.644], [2.124, 4.283, 2.474], [3.05, 3.486, 3.318], [6.937, 2.591, 1.951], [1.283, 8.347, 3.643], [7.572, 4.302, 9.162], [4.587, 1.552, 1.384], [4.906, 4.211, 1.1], [7.226, 0.026, 8.296], [7.806, 5.177, 3.293], [1.902, 5.631, 3.118], [3.457, 5.023, 6.074], [1.898, 0.008, 8.598], [7.221, 1.102, 2.148], [8.369, 8.104, 2.768], [3.935, 8.35, 0.113], [5.443, 6.116, 8.098], [4.924, 8.454, 3.255], [0.572, 3.773, 2.405], [1.745, 8.038, 7.8], [4.523, 5.943, 3.272], [5.727, 3.198, 4.79], [6.162, 7.222, 9.219], [0.645, 0.111, 4.423], [3.874, 1.51, 0.011], [7.347, 2.477, 7.115], [2.814, 1.629, 5.293], [2.693, 7.859, 4.045], [0.6, 6.166, 2.7], [0.354, 3.862, 6.205], [3.248, 1.91, 6.594], [4.037, 7.644, 6.277], [0.691, 4.251, 4.832], [0.695, 6.871, 8.068], [8.964, 8.533, 1.347], [7.7, 7.182, 7.2], [2.671, 5.888, 0.109], [7.015, 0.35, 5.329], [0.264, 7.403, 3.188], [6.476, 6.367, 1.164], [3.08, 6.614, 3.074], [3.047, 2.708, 9.022], [8.477, 2.48, 4.345], [5.396, 8.518, 0.206], [9.108, 2.202, 0.135], [1.43, 5.369, 4.552], [3.748, 8.901, 3.833], [8.986, 5.104, 2.261], [3.803, 0.952, 4.328], [2.452, 2.575, 7.7], [1.641, 1.419, 2.152], [7.257, 4.951, 6.184], [7.418, 7.838, 8.481], [5.038, 1.339, 8.298], [0.351, 3.248, 3.841], [0.714, 9.285, 5.862]], "Si": [[0.933, 1.477, 8.104], [8.278, 5.911, 4.906], [7.111, 3.464, 3.608], [5.44, 1.364, 5.216], [2.869, 7.299, 1.303], [5.735, 4.402, 8.746], [3.385, 1.851, 2.691], [7.185, 7.893, 5.597], [5.649, 0.128, 1.886], [8.146, 0.571, 3.783], [8.839, 7.166, 0.12], [3.52, 7.206, 8.065], [8.137, 0.622, 0.598], [1.382, 8.962, 1.769], [3.109, 4.247, 0.765], [4.234, 4.334, 4.453], [6.991, 6.844, 2.841], [1.418, 1.763, 4.081], [1.959, 4.223, 7.077]]}}, "structure_relaxed_by_dft": {"cubic_cell_side_angstrom": 9.34, "positions_angstrom": {"B": [[7.703, 0.868, 6.887], [1.607, 5.658, 8.427], [4.518, 6.063, 6.733], [8.805, 2.467, 5.958], [7.864, 3.173, 0.79], [5.484, 2.855, 1.483], [8.635, 4.978, 6.795], [6.359, 6.189, 6.718], [5.28, 5.485, 1.832], [5.217, 7.206, 5.468], [8.106, 3.113, 8.368], [0.692, 2.488, 1.465], [5.722, 2.711, 7.634], [7.973, 5.464, 0.864], [2.382, 6.015, 5.513], [6.654, 3.542, 6.05]], "C": [[5.366, 7.108, 3.808], [2.607, 7.562, 5.57], [4.709, 1.677, 6.9], [3.163, 0.209, 9.133], [8.936, 6.411, 7.123], [1.603, 8.386, 6.347], [5.893, 0.234, 8.644], [9.338, 1.029, 6.611], [2.108, 4.263, 2.468], [2.991, 3.417, 3.386], [6.959, 2.607, 1.906], [1.311, 8.382, 3.601], [7.619, 4.321, 9.132], [4.599, 1.558, 1.39], [4.917, 4.208, 1.06], [7.24, 0.009, 8.275], [7.806, 5.188, 3.305], [1.907, 5.614, 3.122], [3.42, 5.027, 6.109], [1.901, 0.025, 8.611], [7.243, 1.108, 2.125], [8.395, 8.115, 2.773], [3.94, 8.368, 0.119], [5.46, 6.136, 8.103], [4.91, 8.434, 3.205], [0.571, 3.772, 2.396], [1.732, 8.072, 7.792], [4.522, 5.903, 3.277], [5.726, 3.173, 4.789], [6.165, 7.22, 9.222], [0.686, 0.173, 4.393], [3.919, 1.516, 0.016], [7.359, 2.469, 7.118], [2.826, 1.57, 5.377], [2.699, 7.85, 4.046], [0.608, 6.178, 2.684], [0.303, 3.875, 6.216], [3.288, 1.895, 6.636], [3.988, 7.588, 6.236], [0.649, 4.265, 4.828], [0.695, 6.852, 8.032], [8.977, 8.492, 1.345], [7.684, 7.218, 7.168], [2.677, 5.897, 0.107], [7.006, 0.344, 5.331], [0.282, 7.403, 3.234], [6.472, 6.374, 1.18], [3.083, 6.59, 3.086], [3.051, 2.688, 9.026], [8.459, 2.49, 4.338], [5.401, 8.516, 0.184], [9.097, 2.179, 0.13], [1.444, 5.339, 4.536], [3.765, 8.884, 3.85], [8.979, 5.11, 2.264], [3.801, 0.923, 4.361], [2.52, 2.603, 7.705], [1.652, 1.43, 2.077], [7.197, 4.956, 6.189], [7.418, 7.816, 8.478], [5.091, 1.376, 8.338], [0.316, 3.269, 3.837], [0.726, 9.329, 5.826]], "Si": [[0.921, 1.48, 8.106], [8.327, 5.921, 4.944], [7.092, 3.477, 3.586], [5.44, 1.36, 5.213], [2.882, 7.308, 1.329], [5.776, 4.406, 8.72], [3.395, 1.839, 2.686], [7.161, 7.899, 5.585], [5.659, 0.135, 1.898], [8.156, 0.607, 3.773], [8.833, 7.126, 0.118], [3.447, 7.202, 8.099], [8.148, 0.594, 0.605], [1.387, 8.98, 1.76], [3.097, 4.262, 0.801], [4.218, 4.292, 4.467], [7.001, 6.868, 2.86], [1.519, 1.859, 4.102], [1.923, 4.22, 7.094]]}}, "run_times": ["melt and quenches on learned NEPs in LAMMPS, and an anneal on PET-MAD-S 1.6, 6 runs (98 to 102 atoms): 2,863 to 3,834 s each on 4 vCPUs (Intel Xeon).", "r²SCAN+rVV10 relaxation in VASP, 6 runs (98 to 102 atoms): 306 to 780 s each on 16 vCPUs (AMD EPYC, Intel Xeon).", "r²SCAN response to a field in VASP, with no result, 2 runs: 50 to 2,798 s each on 16 vCPUs (AMD EPYC).", "r²SCAN+rVV10 elastic constants in VASP, 5 runs (98 to 102 atoms): 463 to 886 s each on 16 vCPUs (AMD EPYC, Intel Xeon).", "HSE06 levels in VASP, 4 runs (98 to 102 atoms): 52 to 75 s each on 16 vCPUs (AMD EPYC, Intel Xeon).", "r²SCAN optical spectrum in VASP, 4 runs (98 to 102 atoms): 160 to 261 s each on 16 vCPUs (AMD EPYC, Intel Xeon).", "r²SCAN response to a field in VASP, 2 runs (98 to 102 atoms): 540 to 1,713 s each on 16 vCPUs (AMD EPYC, Intel Xeon).", "r²SCAN+rVV10 force constants in VASP, 2 runs (98 to 102 atoms): 453 to 689 s each on 16 vCPUs (Intel Xeon).", "r²SCAN+rVV10 elastic constants in VASP, with no result: 178 s on 16 vCPUs (Intel Xeon)."]}